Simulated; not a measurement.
{"title": "On bare NiO(100), BF₃ converts the oxide: one Ni atom leaves with F ligands, and the rest of the reagent stays", "sort": "conversion", "process": "A model of a step in thermal atomic layer etching. Materials and reagents are varied systematically, so this pair needn't be a known or workable etch.", "surface": "bare NiO(100). The reacting atom is one of the top Ni atoms, chosen for its low coordination. It starts with 5 O as neighbours.", "notation": "Each energy is that of its equation's right side less the left, so it's negative where energy is released. What isn't in square brackets is a gas.", "series": [{"series": "On oxides, BF₃ converts the oxide: a metal atom leaves with F ligands, and the rest of the reagent stays", "what_changes": "the surface", "here": "bare NiO(100)"}, {"series": "On the (100) face of a rock-salt oxide, BF₃ converts the oxide: a metal atom leaves with F ligands, and the rest of the reagent stays", "what_changes": "the compound", "here": "NiO"}, {"series": "On bare NiO(100), a reagent converts the oxide: one Ni atom leaves with F ligands, and the rest of the reagent stays", "what_changes": "the reagent", "here": "BF₃"}], "method": {"slab": "The slab was cut from the crystal, at r²SCAN+rVV10's lattice, as a stoichiometric and nonpolar one whose ending the learned potential PET-MAD chose. Both its sides were relaxed in r²SCAN+rVV10 before its lowest atoms were held. Its ions start in high spin, in an antiferromagnetic order. The searches for lower electronic states keep that order, and no Hubbard U is used. For this record DFT relaxed all but the 64 held atoms of the slab's 160 (Ni₈₀O₈₀), in a periodic cell of 11.75 by 12.08 Å at 76° (1.38 nm²) that is 27.5 Å high.", "dft": "Plane-wave PAW DFT in our DFT code, with a cutoff of 570 eV (around which the plane waves fade out), the Γ point alone, Gaussian smearing of 0.02 eV and a dipole correction. Each gas is one molecule in a box, at the same cutoff. Structures were converged on r²SCAN+rVV10's own forces, to 0.03 eV/Å unless a doubt says otherwise, by our optimiser, in which a learned potential only chooses the next point. Each energy is then a single point with a search for lower electronic states, magnetic ones included. The values in HSE06-D3(BJ), rev-vdW-DF2, RPBE and ωB97M-V are such single points on r²SCAN+rVV10's structures, and not those methods' own minima or saddles. RPBE has no dispersion term, so can put a state that dispersion binds, as it does a large adsorbed molecule, far too high.", "search": "Each changed surface was searched with the potential PET-MAD-S 1.6, learned from r²SCAN without spin, with D3(BJ) added, in 432 relaxations from random starts, short hot dynamics, ligands placed anew and hops of anions. That potential was shown Mg in place of Ni. The lowest forms were then annealed and ranked again by a second learned potential, for further starts. Only forms in which every ligand is whole and bonded to some metal atom or the new centre, and no other metal atom has moved by over 1.6 Å, were counted. Those counts include a deeper search, from new starts and with more moves of anions, for the surface with 1 B in place of its Ni atom, and 1 F adsorbed. Molecules' shapes and spins were searched with the learned potential OrbMol-v2. DFT relaxed the lowest one or few of each, and its own lowest is given. A lower form may exist."}, "known_errors": ["This sort of step hasn't been checked against measurements on surfaces.", "A search with twice the effort and another seed led DFT to a form of one of the changed surfaces over 0.1 eV lower in 11 of 46 repeated cases (by up to 1.33 eV). Those repeats were made without any deeper search. On halides, slabs with 1.5 to 2.1 times the atoms changed 12 cases' energies by 0.076 eV on average (2.1% of their mean size), and by at most 0.22. VASP, on the same structures and where it found the same total moments, changed 26 cases' energies by 0.035 eV on average (1.3% of their mean size), and by at most 0.18. A finer k-mesh changed 24 cases' energies by 0.007 eV on average (0.2% of their mean size), and by at most 0.08.", "With two or more ligands on the atom, one search alone can miss a far lower form. ", "Molecules and crystals passed our check of the changes between like cases, against measured or tabulated enthalpies, which include the vibrations that these energies lack. r²SCAN+rVV10's mean errors, with their shares of the enthalpies' mean size, were 0.17 eV (5%) for 19 sublimations of halides, 0.10 eV (9%) for 13 gaseous dimers and adducts, 0.31 eV (33%) for 9 gas reactions that each exchange two to four F for Cl (half of it from InF₃ alone) and 0.33 eV (35%) for 4 reactions that form gaseous acetylacetonates. In the first two groups its values mostly lie above the enthalpies. On r²SCAN+rVV10's structures the four shares were 4, 8, 50 and 52% in HSE06-D3(BJ); 11, 10, 39 and 46% in rev-vdW-DF2; 43, 42, 41 and 53% in RPBE; 4, 5, 35 and 24% in ωB97M-V.", "Energies are electronic ones, extrapolated to no smearing, with no zero-point, thermal or entropy terms and no spin–orbit coupling. They hold for this slab and coverage, and the slab's size wasn't varied for this case.", "These are differences between minima. No barrier was calculated, nor any decomposition of the ligands, and each gas is the one written molecule, though some would condense or form larger ones.", "A conversion counts from the free reagent and the bare surface, so it includes the binding of all that stays. The merely adsorbed reagent may lie far lower, so a negative value doesn't show that the oxide is etched."], "values": [{"quantity": "energy of the conversion", "definition": "[the starting surface] + BF₃ → [the surface with 1 B in place of its Ni atom, and 1 F adsorbed] + NiF₂", "eV": {"r²SCAN+rVV10": 3.15, "HSE06-D3(BJ)": 3.17, "rev-vdW-DF2": 2.28, "RPBE": 2.01, "ωB97M-V": 3.2}, "agreement": "The 4 methods with dispersion agree on the sign, and span 0.92 eV, or 29% of r²SCAN+rVV10's value. RPBE, without dispersion, has the same sign as r²SCAN+rVV10."}], "notes": ["HSE06-D3(BJ)'s values are less sure, since the program warned of the starting surface and the surface with 1 B in place of its Ni atom, and 1 F adsorbed (dispersion reference change).", "D3's coefficients for Ni switch near these structures, by a step of about 0.07 eV for each such atom, so HSE06-D3(BJ)'s values, and any that build on them, are less sure."], "states": {"about": "All of these are r²SCAN+rVV10's, unless a key names another method. An atom's number is its place in the cell, and a bonded neighbour is any atom within about 1.3 times the sum of the covalent radii. Atoms' moments are Hirshfeld's. A slab's gap and edges are those of the whole thin slab at its k-points, surface states and underside included, so they aren't the material's own. Where a molecule has no bound empty level, its LUMO is a state of its box. The dipole is the whole cell's, and is positive where its positive end is on top. Numbers differ from state to state. Positions are those of the reacting atom, its ligands and their bonded neighbours, or of the atoms around a vacancy, with the vacuum along +z.", "each": [{"state": "the starting surface", "formula": "Ni₈₀O₈₀", "bonded_neighbours_Å": {"Ni76": "O123 2.05, O131 2.07, O142 2.07, O139 2.08, O138 2.08"}, "bonds_that_tie_it_to_the_surface_Å": {"Ni76": [2.05, 2.07, 2.07, 2.08, 2.08]}, "bader_charges_e": {"Ni76": 1.24}, "moments_muB": {"cell": 0.0, "Ni76": -1.6, "sizes on the other Ni": "1.55 to 1.60"}, "gap_eV": {"r²SCAN+rVV10": 1.92, "HSE06-D3(BJ)": 3.71}, "band_edges_from_the_vacuum_eV": {"r²SCAN+rVV10": {"highest_filled": -4.81, "lowest_empty": -2.89}, "HSE06-D3(BJ)": {"highest_filled": -5.58, "lowest_empty": -1.87}}, "dipole_e_Å": 0.0, "positions_Å": "Ni76 4.41 7.27 14.25; O123 4.41 7.30 12.20; O131 2.94 5.81 14.26; O138 2.94 8.74 14.26; O139 5.88 8.74 14.26; O142 5.88 5.81 14.26"}, {"state": "BF₃", "formula": "BF₃", "bonded_neighbours_Å": {"B1": "F3 1.31, F2 1.31, F4 1.31"}, "bader_charges_e": {"B1": 2.51, "F4": -0.84}}, {"state": "the surface with 1 B in place of its Ni atom, and 1 F adsorbed", "formula": "Ni₇₉BO₈₀F", "other_starts_relaxed_by_dft_lie_higher_by_eV": [0.01, 1.04, 1.05], "bonded_neighbours_Å": {"B160": "F161 1.33, O141 1.39, O138 1.39"}, "bonds_that_tie_it_to_the_surface_Å": {"B160": [1.39, 1.39]}, "ligands'_bonds_to_metal_atoms_Å": ["F: F161–B160 1.33"], "bader_charges_e": {"B160": 2.44, "F161": -0.86}, "moments_muB": {"cell": 2.0, "B160": 0.01, "sizes on the other Ni": "1.54 to 1.62"}, "gap_eV": {"r²SCAN+rVV10": 1.41, "HSE06-D3(BJ)": 3.37}, "band_edges_from_the_vacuum_eV": {"r²SCAN+rVV10": {"highest_filled": -4.71, "lowest_empty": -3.3}, "HSE06-D3(BJ)": {"highest_filled": -5.55, "lowest_empty": -2.18}}, "dipole_e_Å": -0.13, "positions_Å": "O138 5.79 8.49 14.35; O141 5.80 6.07 14.34; B160 5.32 7.28 14.85; F161 4.59 7.28 15.96"}, {"state": "NiF₂", "formula": "NiF₂", "bonded_neighbours_Å": {"Ni1": "F3 1.70, F2 1.70"}, "bader_charges_e": {"Ni1": 1.26, "F2": -0.63, "F3": -0.63}, "moments_muB": {"molecule": 2.0, "Ni1": 1.64, "F2": 0.18, "F3": 0.18}, "homo_lumo_gap_eV": {"r²SCAN+rVV10": 2.19, "HSE06-D3(BJ)": 4.75}, "positions_Å": "Ni1 8.01 8.00 8.00; F2 9.34 8.30 9.00; F3 6.67 7.70 7.00"}]}, "run_times": ["r²SCAN+rVV10 relaxation in our DFT code, with the learned potential PET-MAD choosing the steps, 5 runs (160 to 161 atoms): 346 to 2,714 s each on 16 vCPUs (AMD EPYC, Intel Xeon).", "r²SCAN+rVV10 single point in our DFT code, with a search for lower electronic states, 5 runs (160 to 161 atoms): 182 to 467 s each on 16 vCPUs (AMD EPYC, Intel Xeon).", "search for low forms with the learned potential PET-MAD and D3(BJ), 4 runs (161 atoms): 1,604 to 3,890 s each on 16 vCPUs (AMD EPYC, Intel Xeon).", "search for low forms with the learned potential PET-MAD and D3(BJ) (160 atoms): 2,071 s on 32 vCPUs (AMD EPYC).", "rev-vdW-DF2 single point in our DFT code, with a search for lower electronic states, 2 runs (160 to 161 atoms): 80 to 120 s each on 16 vCPUs (AMD EPYC).", "RPBE single point in our DFT code, with a search for lower electronic states, 2 runs (160 to 161 atoms): 66 to 212 s each on 16 vCPUs (AMD EPYC, Intel Xeon).", "HSE06-D3(BJ) single point in our DFT code, with a search for lower electronic states (160 atoms): 31 s on one H200.", "ωB97M-V single point in our DFT code, with a search for lower electronic states (160 atoms): 80 s on one H200.", "search for a molecule's low forms with the learned potential OrbMol-v2, 2 runs (3 to 4 atoms): 14 to 18 s each on 8 vCPUs (AMD EPYC).", "r²SCAN+rVV10 relaxation of a molecule in our DFT code, with the learned potential OrbMol-v2 choosing the steps, 2 runs (3 to 4 atoms): 15 to 111 s each on 16 vCPUs (AMD EPYC).", "r²SCAN+rVV10 single point of a molecule in our DFT code, with a search for lower electronic states, 2 runs (3 to 4 atoms): 28 to 92 s each on 8 vCPUs (AMD EPYC).", "rev-vdW-DF2 single point of a molecule in our DFT code, with a search for lower electronic states, 2 runs (3 to 4 atoms): 20 to 30 s each on 8 vCPUs (AMD EPYC).", "RPBE single point of a molecule in our DFT code, with a search for lower electronic states, 2 runs (3 to 4 atoms): 10 to 20 s each on 8 vCPUs (AMD EPYC).", "HSE06-D3(BJ) single point of a molecule in our DFT code, with a search for lower electronic states (4 atoms): 23 s on 8 vCPUs (AMD EPYC).", "ωB97M-V single point of a molecule in our DFT code, with a search for lower electronic states (4 atoms): 79 s on 8 vCPUs (AMD EPYC).", "anneals by molecular dynamics, and relaxations with a learned potential, and not DFT (161 atoms): 110 s on one shared H100.", "HSE06-D3(BJ) single point in our DFT code, with a search for lower electronic states (161 atoms): 36 s on one H100.", "ωB97M-V single point in our DFT code, with a search for lower electronic states (161 atoms): 90 s on one H100.", "HSE06-D3(BJ) single point of a molecule in our DFT code, with a search for lower electronic states (3 atoms): 16 s on one H200.", "ωB97M-V single point of a molecule in our DFT code, with a search for lower electronic states (3 atoms): 18 s on one H200."]}